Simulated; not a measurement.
{"formula": "Ti2C", "space_group": "Fd-3m", "property": "dilute substitutional solute", "of": {"solute": "Sb"}, "method": {"name": "r²SCAN supercell, relaxed in a fixed cell and corrected for its strain", "program": "dft", "known_error": "In pure non-magnetic metals, plain r²SCAN missed 22 measured heats of solution by 0.13 eV on average and up to 0.5, 32 changes of volume by 0.6 Å³ and up to 3.8, with transition metals' the worst, and 18 bindings with a vacancy by 0.07 eV and up to 0.2, and all three heats at saturation were 0.3 to 0.7 eV too high; no compound was checked."}, "notes": ["One atom of Sb took the place of one of Ti or C in a supercell of 72 atoms that repeats every 10.6 Å, and the atoms were relaxed in the fixed cell. Each of two unlike sites was calculated."], "caution": "Some of these results are doubtful; see the notes after them.", "structure": {"origin_choice": 2, "cell": {"a": 8.621}, "sites": [["Ti", "32e", 0.2437, 0.2437, 0.2437], ["C", "16c", 0, 0, 0]], "relaxed_in": "r²SCAN", "starting_structure": "a calculated one from the Materials Project"}, "values": {"replaces": "Ti", "heat_of_solution_from_its_element_eV": 3.18, "chemical_potential_of_the_replaced_atom_for_that_heat_from_its_element_eV": 0.0, "heat_of_solution_at_saturation_eV": 4.96, "change_of_volume_Å3_per_solute_atom": 2.3, "strongest_binding_with_a_neighbouring_vacancy_that_is_not_rare_at_that_chemical_potential_eV": 1.83, "that_vacancy_is_of": "C"}, "ground_state": {"method": "r²SCAN", "program": "dft", "energy_above_hull_meV_per_atom": 5, "magnetic_order": "none"}, "notes_on_the_results": {"notes": ["Its heat of solution on Ti is 3.18 eV, counted from rhombohedral Sb (space group R-3m). That is for the growth of the host that favours the solute most, with a chemical potential, counted from the element at 0 K, of 0.00 eV for Ti, in equilibrium with elemental Ti. The heat would be 3.43 eV on C, in the growth that favours each. At saturation the heat on Ti is 4.96 eV, with chemical potentials, counted from the elements at 0 K, of −1.77 eV for Sb and 0.00 eV for Ti, in equilibrium with elemental Ti and solid Ti₃Sb from the Materials Project. The higher the heat at saturation, the less dissolves.", "With the Sb on Ti, relaxing moves the nearest atoms: 3 C by 0.08 Å outwards. The Sb ends 0.46 Å off the site, and as nearest neighbours has 3 C at 2.47 Å and 3 Ti at 2.88 Å. By the cell's stress and the host's bulk modulus, each atom of Sb would swell the crystal by 2.3 Å³, or 18% of a mean atom's volume. This state has no moments, and no run started with one on the solute.", "On C the Sb would change the volume by +18.9 Å³, and has 6 Ti at 2.50 Å.", "Its binding energy with a vacancy of C at 2.10 Å is 1.83 eV, so they attract. There the Sb, which is on Ti, moves 0.12 Å away from the empty site. With other neighbours it is 0.93 eV for Ti at 3.20 Å, 0.44 eV for Ti at 3.05 Å and 0.36 eV for Ti at 2.89 Å. Each is counted from the solute and the vacancy in cells of their own, with every cell corrected for its strain. A lone vacancy takes 1.00 eV on C and 5.01 eV on Ti, in the growth for which the heat of solution is given. A kind that takes over 0.3 eV more than the cheapest is rare, and its binding doesn't count.", "A vacancy of C at 2.10 Å gains 1.83 eV beside the Sb, and alone takes only 1.00 eV in the growth for which the heat of solution is given. So by these energies the Sb would make its own vacancy, and dissolve more cheaply than the heat of solution says, which is for the lone atom.", "No site between the atoms was calculated. Each cell was relaxed again after the Sb, or a lone vacancy's neighbour, had been pushed 0.3 Å off its place, so that no symmetry could hold it. That gained no more than 0.02 eV. A lower form may still have been missed. Zero-point motion and the entropy of vibrations are left out."]}, "run_times": {"this_property": ["Choice of a supercell: 3 s on 16 vCPUs (AMD EPYC).", "r²SCAN single point, 3 runs (12 atoms, 1,080 k-points): 50 to 64 s each on 4 vCPUs (AMD EPYC), summing to 2.7 min.", "r²SCAN single point, 16 runs: from 2.1 min (72 atoms, 3×3×3 k-mesh, spin-polarised) to 12 min (71 atoms, 3×3×3 k-mesh, spin-polarised) on 16 vCPUs (AMD EPYC), summing to 71 min.", "r²SCAN relaxation in a fixed cell, 24 runs (3×3×3 k-mesh): from 44 s (72 atoms, 4 steps) to 3.1 min (71 atoms, 10 steps) on 16 vCPUs (AMD EPYC), summing to 42 min.", "Together these used 30 vCPU-hours.", "Its runs, timed or not, include those on the perfect crystal, but not any shared ones behind its elements' energies and its competing phases."]}}